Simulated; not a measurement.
{"formula": "HfTi2Te6", "space_group": "P-31m", "property": "relaxed structure and formation energy", "method": {"name": "r²SCAN+rVV10", "program": "dft", "known_error": "On layered crystals in our tests, it missed measured formation enthalpies by 0.08 eV per atom and volumes by 1.9% on average. Its competing phases and elements may have used any of our builds. Put on one zero, their energies agreed within 0.13 meV per atom in nine of ten, but about one magnetic run in fifty ended in another state."}, "notes": ["A learned potential took the relaxation's first steps, and DFT finished it. No distortion of lower symmetry was looked for, except any that an order of spins or orbitals brings, so the crystal may be unstable against one.", "The values with spin–orbit coupling rest on a further run, with no atom moved. All the others leave it out.", "The hull is built from a list of measured and predicted phases of these elements, in the same method. Most of those were relaxed by a learned potential and then loosely by DFT, which in a few left the potential's cell as it was.", "In our tests the cohesive energies of 22 transition metals missed by 0.4 eV per atom on average, and a compound carries its elements' errors in proportion.", "The states at the Fermi level are averaged over about 0.1 eV.", "The formation energy is relative to hcp Hf, ω-Ti (lower in r²SCAN+rVV10 than its usual form) and trigonal Te.", "Our list of phases has no other structure of this formula, so none was compared."], "values": {"formation_energy_eV_per_atom": -0.87, "energy_above_hull_meV_per_atom": 10, "cohesive_energy_eV_per_atom": 4.38, "band_gap_eV": 0.0, "states_at_fermi_level_per_eV_per_atom": 0.37, "unenhanced_sommerfeld_coefficient_mJ_per_K2_per_mol_of_atoms": 0.86, "density_g_per_cm3": 6.74, "volume_Å3_per_atom": 28.45, "magnetic_order": "none", "formation_energy_with_spin_orbit_eV_per_atom": -0.867, "band_gap_with_spin_orbit_eV": 0.0, "states_at_fermi_level_with_spin_orbit_per_eV_per_atom": 0.39, "dimensions_of_bonding": 2, "is_polar": false, "nearest_neighbours_Å": {"Ti–Te": 2.78, "Hf–Te": 2.85}, "neighbours": {"Hf": "6 Te at 2.85 Å [HfTe₆ octahedron]", "Ti": "6 Te at 2.78 Å [TiTe₆ octahedron, angles 86 to 95°]", "Te": "2 Ti at 2.78 Å and 1 Hf at 2.85 Å"}, "shortest_distances_of_other_pairs_Å": {"Hf–Ti": 3.85, "Ti–Ti": 3.85}, "lowest_mixture_of_other_formulas": [{"formula": "TiTe2", "space_group": "P-3m1", "share_of_atoms": 0.667, "formation_energy_eV_per_atom": -0.83, "structure_is_from": "the Materials Project"}, {"formula": "HfTe2", "space_group": "P-3m1", "share_of_atoms": 0.333, "formation_energy_eV_per_atom": -0.981, "structure_is_from": "the Materials Project"}], "energy_above_that_mixture_meV_per_atom": 10}, "structure": {"cell": {"a": 6.673, "c": 6.641}, "sites": [["Hf", "1a", 0, 0, 0], ["Ti", "2c", "1/3", "2/3", 0], ["Te", "6k", 0.3418, 0, 0.2576]], "relaxed_in": "r²SCAN+rVV10", "before_relaxation": {"source": "a calculated one from the Alexandria database", "space_group": "P-31m", "cell": {"a": 6.668, "c": 6.789}, "sites": [["Hf", "1a", 0, 0, 0], ["Ti", "2c", "1/3", "2/3", 0], ["Te", "6k", 0.342, 0, 0.2556]]}}, "notes_on_the_results": {"notes": ["Through its 6 Te, Hf shares edges with 6 Ti. Through its 6 Te, Ti shares edges with 3 Hf and 3 Ti.", "The strongest bonds, judged by their lengths, form layers, and the shortest contact between those is Te–Te at 3.85 Å.", "The relaxed crystal is itself among the listed phases, one from Alexandria.", "No lower state came from starting with parallel or opposed spins."]}, "run_times": {"relaxation_and_ground_state": ["The learned potential PET-MAD, first guess at the structure, which DFT may not use (9 atoms): 12 s on 4 vCPUs (AMD EPYC).", "r²SCAN+rVV10 single point, 7 runs (9 atoms): from 11 s (150 k-points, light settings) to 25 s (150 k-points, spin-polarised, light settings) on 4 vCPUs (AMD EPYC), summing to 2.2 min.", "r²SCAN+rVV10 single point, 4 runs (18 atoms, spin-polarised, light settings): from 12 s (75 k-points) to 29 s (96 k-points) on 16 vCPUs (AMD EPYC), summing to 82 s.", "r²SCAN+rVV10 relaxation, 2 runs (9 atoms): 16 s (150 k-points, 8 steps) and 18 s (8×8×8 k-mesh, 5 steps) on 16 vCPUs (AMD EPYC).", "r²SCAN+rVV10 single point with band energies (9 atoms, 6×6×6 k-mesh, bands at 116 k-points): 14 s on 16 vCPUs (AMD EPYC).", "r²SCAN+rVV10 single point with density of states (9 atoms, 81 k-points, 648-point k-mesh for the density of states): 11 s on 16 vCPUs (AMD EPYC).", "r²SCAN+rVV10+SOC single point with density of states (9 atoms, 81 k-points, 648-point k-mesh for the density of states): 28 s on 16 vCPUs (AMD EPYC).", "Together these used 55 vCPU-minutes."]}}